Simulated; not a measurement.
{"formula": "La3GaO6", "space_group": "Cmc2_1", "property": "point defect", "of": {"defect": "La on Ga's site"}, "method": {"name": "DD-RSH-CAM supercell at one k-point, with the atoms held where r²SCAN left them after a search in PBEsol, and corrected for its size", "program": "VASP 6.6.1, with our DFT code for the band gap and the permittivities, and pydefect 0.10.1 for the correction", "known_error": "This sort of defect wasn't checked systematically, but donors' levels deeper than 0.1 eV were 0.4 eV from measured ones on average, and anion vacancies' 0.2 eV."}, "notes": ["Charges from +2 to −4 were calculated, in a supercell of 60 atoms whose images lie 9.5 Å apart. There, at one mean-value k-point, away from Γ, VASP relaxed 24 defect structures with PBEsol, and then, with r²SCAN, the best at each charge that the defect held. A relaxation stops, often at its first step in the second functional, once it is predicted to gain under 4 meV more in the first or 8 meV in the second, and that gain is counted. One that runs out of steps may have up to 50 meV left. The size correction (after Kumagai and Oba) uses a static permittivity of 16.4 to 18.5 by axis.", "The remaining notes are on the crystal's structure and ground state.", "The gap in r²SCAN is typically 20 to 30% too narrow, by our tests."], "caution": "Some of these results are doubtful; see the notes after them.", "structure": {"cell": {"a": 9.404, "b": 11.829, "c": 5.684}, "sites": [["La", "4a", 0, 0.1053, 0], ["La", "8b", 0.1937, 0.3929, 0.0375], ["Ga", "4a", 0, 0.3085, 0.5752], ["O", "4a", 0, 0.286, 0.2537], ["O", "4a", 0, 0.4547, 0.6992], ["O", "8b", 0.1516, 0.2402, 0.7365], ["O", "8b", 0.159, 0.0114, 0.2719]], "relaxed_in": "r²SCAN", "starting_structure": "a calculated one from the Materials Project"}, "values": {"host_band_gap_eV": 6.74, "stable_charges": [1, 0, -2, -4], "transition_levels": [{"charges": "+1/0", "above_valence_band_eV": 1.74, "below_conduction_band_eV": 5.0}, {"charges": "0/-2", "above_valence_band_eV": 5.61, "below_conduction_band_eV": 1.13}, {"charges": "-2/-4", "above_valence_band_eV": 5.78, "below_conduction_band_eV": 0.96}]}, "ground_state": {"method": "r²SCAN", "program": "our DFT code", "energy_above_hull_meV_per_atom": 0, "magnetic_order": "none"}, "notes_on_the_results": {"notes": ["VASP then ran DD-RSH-CAM on seven of the defect's structures and on the perfect cell, with the atoms held. Those are the states that were stable in r²SCAN or might become so, with any other spin that lay lowest in PBEsol but that neither of the two could hold, and the hybrid hasn't tested any other charge. The valence-band top is the perfect cell's highest level, moved by r²SCAN's step from its k-point to the true top, and the gap of 6.7 eV is DD-RSH-CAM's by our DFT code. DD-RSH-CAM's share of exact exchange falls from 100% at short range to 25% at long range, which is the inverse of the crystal's electronic permittivity, and is half way between at 0.3 Å.", "As the Fermi level rises through the gap, the defect's charge goes from +1 to 0, then −2, then −4. (+1/0) lies 1.74 eV above the valence-band top and 5.00 eV below the conduction-band bottom. (0/−2) lies 5.61 eV above the valence-band top and 1.13 eV below the conduction-band bottom. It takes more than one electron at once (negative U), and there the charge −1 lies 0.55 eV higher. (−2/−4) lies 5.78 eV above the valence-band top and 0.96 eV below the conduction-band bottom. It takes more than one electron at once (negative U), and there the charge −3 lies 0.40 eV higher.", "Counting from the valence-band top, the study from r²SCAN's energies, in HSE06's gap of 5.5 eV, has (+1/0) at 1.11 eV; (0/−2) at 4.51 eV; (−2/−4) at 4.61 eV. That puts (+1/0) 4.37 eV, (0/−2) 0.97 eV and (−2/−4) 0.87 eV below HSE06's conduction-band bottom. That study's energy at a charge of +1 isn't plain r²SCAN's, whose self-interaction tends to spread a carrier. The trapped hole's energy is taken from its orbital, as calculated in the same structure without that carrier.", "At a charge of 0, it has 4 O at 2.22 to 2.26 Å, where Ga had 4 O at 1.85 to 1.88 Å, and lies 0.3 Å off the site. At a charge of +1, with one unpaired electron and 89% of the atoms' spin on two O, it has 4 O at 2.21 to 2.27 Å, where Ga had 4 O at 1.85 to 1.88 Å, and lies 0.3 Å off the site. At a charge of −2, it has 5 O at 2.27 to 2.43 Å, where Ga had 4 O at 1.85 to 1.88 Å, and lies 0.3 Å off the site, and one O atom has moved 0.9 Å towards the defect's site. At a charge of −4, it has 6 O at 2.29 to 2.44 Å, where Ga had 4 O at 1.85 to 1.88 Å, and lies 0.4 Å off the site, and one O atom has moved 1.2 Å towards the defect's site.", "At a charge of +1, DD-RSH-CAM leaves a force of 0.8 eV/Å, net of any in the perfect cell, on an atom, so that state might gain up to some tenths of an eV by relaxing. With self-interaction taken out, the study in r²SCAN traps a hole 1.11 eV from the valence-band top, at a charge of +1. Methods can differ by half an eV or more on such a carrier, even on one structure.", "At a charge of −4 at least one starting structure didn't settle, or rearranged the whole cell, and is left out. Where La has a partly filled d or f shell, its levels are less sure, since its structures and spins come from semilocal functionals, and a hybrid too can misplace such a shell. Much of the conduction-band bottom lies on La, whose 4f levels r²SCAN misplaces, so the defect's levels are less sure than usual.", "An electron that might trap itself beside it wasn't sought. This La has its usual valence at a charge of 0, so at −2 and −4 the last electrons may be trapped on the host's atoms beside it. Only the nearest neighbours are listed, so longer bonds may be left out.", "In the study in r²SCAN, but for the move of the conduction-band bottom to HSE06's, the last electron at a charge of −2 and −4 is bound hardly more deeply, if at all, than one that traps itself in the perfect crystal, which gains 0.50 eV with its self-interaction avoided. So it may belong or pass to the host, and those charges may not be stable. In our tests on nine oxides of Zn, Cd or main-group metals, DD-RSH-CAM's gap was always wider than the measured one, by 0.7 eV on average. So this gap may be too wide, and levels may lie nearer one edge or both than is given."]}, "run_times": {"this_property": ["Our DFT code, r²SCAN DFPT permittivity and Born charges with their ground state (20 atoms, 32 k-points, further k-points of its own for the field's response): 18 s on 16 vCPUs (AMD EPYC).", "Our DFT code, RPA@r²SCAN dielectric matrix at one q-point with its ground state (20 atoms, 2 k-points, 1,319 empty bands, 150 eV screening cutoff): 31 s on 16 vCPUs (AMD EPYC).", "Our DFT code, DD-RSH-CAM single point (20 atoms, 16 k-points): 76 s on 16 vCPUs (AMD EPYC).", "Our DFT code, DD-RSH-CAM's screened stand-in single point with band energies (20 atoms, 16 k-points, bands at 1 k-point): 82 s on 16 vCPUs (AMD EPYC).", "Our DFT code, r²SCAN single point (20 atoms, 32 k-points): 17 s on 4 vCPUs (AMD EPYC).", "Our DFT code, HSE06 single point with band energies (20 atoms, 16 k-points, bands at 1 k-point): 1.8 min on 16 vCPUs (AMD EPYC).", "Our DFT code, r²SCAN single point with band energies (20 atoms, 54 k-points, bands at 4 k-points): 24 s on 4 vCPUs (AMD EPYC).", "Our DFT code, r²SCAN DFPT Γ-point phonons, permittivity and Born charges with their ground state (20 atoms, 32 k-points, further k-points of its own for the field's response): 55 s on 16 vCPUs (AMD EPYC).", "pydefect, finite-size charge corrections, 39 runs: 2 to 6 s each on 4 vCPUs, summing to 89 s.", "Its runs, timed or not, include those on the perfect crystal, and the semilocal search for the defect's structures."]}}